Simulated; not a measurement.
{"formula": "C10H12F6NO2P", "space_group": "P-1", "property": "spin–orbit splittings at the band edges", "method": {"name": "r²SCAN with spin–orbit coupling", "program": "dft", "known_error": "In our tests on 11 semiconductors with no atom heavier than tellurium, r²SCAN's split-off energies were typically 5% under the measured ones (in Carrier and Wei, arXiv:cond-mat/0403409), while its gaps are usually too narrow, and its spin splittings have had only one test against measurement (Sakano et al., arXiv:1205.3005)."}, "notes": ["The bands, and so the gap, were made self-consistent with spin–orbit coupling, with no atom moved.", "The crystal has an inversion, which with time reversal keeps every level twofold, so no band's spins are split.", "Coordinates of k are in the reciprocal axes of the conventional cell.", "The remaining notes are on the crystal's structure and ground state.", "In a crystal of molecules, the gap in r²SCAN+rVV10 was typically 35 to 45% narrower than by G₀W₀ in our tests."], "values": {"r²SCAN_gap_without_the_coupling_eV": 2.27, "r²SCAN_gap_with_the_coupling_eV": 2.27, "valence_top_at": "near k = (0, 0.33, −0.5)", "conduction_bottom_at": "zone-boundary point k = (0, 0.5, 0)", "valence_spin_splitting_meV": 0, "valence_spin_splitting_coefficient_α_eV_Å": 0, "conduction_spin_splitting_meV": 0, "conduction_spin_splitting_coefficient_α_eV_Å": 0}, "structure": {"cell": {"a": 6.616, "b": 8.881, "c": 10.527, "alpha": 103.72, "beta": 101.61, "gamma": 93.69}, "sites": [["C", "2i", 0.0059, 0.1049, 0.3621], ["C", "2i", 0.0544, 0.8967, 0.1276], ["C", "2i", 0.0792, 0.3388, 0.0478], ["C", "2i", 0.0698, 0.7897, 0.0063], ["C", "2i", 0.1141, 0.1329, 0.8119], ["C", "2i", 0.1333, 0.0264, 0.6932], ["C", "2i", 0.17, 0.1278, 0.302], ["C", "2i", 0.2411, 0.3679, 0.9866], ["C", "2i", 0.2596, 0.2667, 0.8701], ["C", "2i", 0.385, 0.0621, 0.145], ["H", "2i", -0.0045, 0.1897, 0.4522], ["H", "2i", 0.0688, 0.4189, 0.1408], ["H", "2i", 0.1484, 0.4869, 0.7159], ["H", "2i", 0.2212, 0.7233, 0.8679], ["H", "2i", 0.2598, 0.0508, 0.6467], ["H", "2i", 0.2873, 0.2271, 0.3443], ["H", "2i", 0.2987, 0.5933, 0.6721], ["H", "2i", 0.3515, 0.471, 0.0339], ["H", "2i", 0.3449, 0.0855, 0.047], ["H", "2i", 0.383, 0.2873, 0.8205], ["H", "2i", 0.4724, 0.9623, 0.1387], ["H", "2i", 0.4751, 0.1637, 0.2178], ["P", "2i", 0.3408, 0.683, 0.3905], ["O", "2i", 0.2234, 0.8146, 0.9452], ["O", "2i", 0.2511, 0.5778, 0.7497], ["N", "2i", 0.1954, 0.028, 0.1915], ["F", "2i", 0.0877, 0.6627, 0.3702], ["F", "2i", 0.3144, 0.6624, 0.2315], ["F", "2i", 0.3392, 0.8685, 0.413], ["F", "2i", 0.3376, 0.4975, 0.3698], ["F", "2i", 0.3624, 0.7055, 0.5514], ["F", "2i", 0.4099, 0.297, 0.5873]], "relaxed_in": "r²SCAN+rVV10", "starting_structure": "a measured one from the Crystallography Open Database"}, "ground_state": {"method": "r²SCAN+rVV10", "program": "dft", "energy_above_hull_meV_per_atom": 132, "magnetic_order": "none"}, "notes_on_the_results": {"notes": ["Without the coupling, neither edge is a threefold level that lies clear of the other bands, so no split-off energy is given.", "The remaining notes are on the crystal's structure and ground state.", "Its volume ends 6% smaller than in the measured structure from which it began. The calculation leaves out thermal and zero-point expansion."]}, "run_times": {"this_property": ["r²SCAN single point, 2 runs (64 atoms): 12 s (16 k-points) and 65 s (72 k-points) on 16 vCPUs (Intel Xeon).", "r²SCAN single point with band energies, 3 runs (64 atoms, 16 k-points): from 23 s (bands at 15 k-points) to 36 s (bands at 82 k-points) on 16 vCPUs (Intel Xeon), summing to 92 s.", "r²SCAN+SOC single point with band energies (64 atoms, 16 k-points, with a search for the band edges over many further k-points): 27 s on 16 vCPUs (Intel Xeon).", "Together these used 52 vCPU-minutes."]}}